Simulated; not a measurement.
{"formula": "BaPd2P4", "space_group": "I4/mmm", "property": "surface energy and work function", "of": {"face": "(1 0 1)", "termination": "half a plane of Ba, with Pd at 1.12 Å beneath it as cut"}, "method": {"name": "r²SCAN on a slab", "program": "dft", "known_error": "In our r²SCAN tests, work functions were 0.2 eV too low on average and up to 0.7 (37 faces of 16 crystals), and five elements' mean surface energies within 21% of measurement; compounds' are untested."}, "notes": ["The surface stress is rough: in our test on one face of a metal, it went from 0.8 to 1.9 N/m with the mesh and the thickness.", "The cut leaves half of one plane on each side, and a face that ends in a whole plane can have very different values.", "The cut breaks 12.9 Ba–P (3.36 Å), 6.4 Pd–P (2.39 Å) and 3.2 Pd–Pd (2.98 Å) bonds per nm², besides 12.9 Ba–P (3.90 Å) contacts, for the two new faces together.", "The slab is bare and stoichiometric. A learned potential (PET-OMat) chose its cut and starting positions, from which r²SCAN relaxed it. A reconstruction may have been missed, and no other thickness was tried."], "values": {"surface_energy_J_per_m2": 0.67, "work_function_eV": 2.72, "tensile_surface_stress_averaged_over_directions_N_per_m": 0.3, "outer_atoms_move_out_from_slab_middle_A": {"Ba": -0.41}}, "structure": {"cell": {"a": 6.845, "c": 5.962}, "sites": [["Ba", "2a", 0, 0, 0], ["Pd", "4d", 0, 0.5, 0.25], ["P", "8j", 0.2732, 0.5, 0]], "relaxed_in": "r²SCAN", "starting_structure": "a calculated one from the Materials Project", "slab": {"atoms": 42, "thickness_A": 13.5, "surface_cell": {"a": 6.84, "b": 9.08, "gamma": 90.0}}}, "ground_state": {"method": "r²SCAN", "program": "dft", "energy_above_hull_meV_per_atom": 21, "magnetic_order": "none"}, "run_times": {"this_property": ["The learned potential PET-OMat, first guess at the structure, which DFT may not use (7 atoms): 13 s on 4 vCPUs (Intel Xeon).", "The learned potential PET-OMat, screening and relaxations of candidate slabs, 3 runs (at most 112 atoms): from 42 s (1 face) to 4.3 min (12 faces) on 16 vCPUs (Intel Xeon), summing to 6.0 min.", "r²SCAN relaxation in a fixed cell, 4 runs (cell with vacuum): from 29 s (21 atoms, 49 k-points, 5 steps) to 87 s (42 atoms, 28 k-points, 8 steps) on 16 vCPUs (AMD EPYC), summing to 3.8 min.", "r²SCAN single point, 5 runs: from 23 s (21 atoms, 100 k-points, cell with vacuum) to 87 s (42 atoms, 60 k-points, cell with vacuum) on 16 vCPUs, summing to 4.3 min.", "r²SCAN single point, 2 runs (7 atoms): 30 s (1,400 k-points) and 66 s (1,440 k-points) on 4 vCPUs.", "r²SCAN single point (42 atoms, 48 k-points, cell with vacuum): 5 s on one H100 GPU.", "Together these used 3.9 vCPU-hours and 5 s of an H100.", "These runs were for 4 cuts of its faces together."]}}